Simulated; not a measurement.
{"formula": "Sr5Mg4Ag", "space_group": "P4/mmm", "property": "relaxed structure and formation energy", "method": {"name": "r²SCAN", "program": "dft", "known_error": "On alloys and other crystals with few anions or none in our tests, it missed measured formation enthalpies by 0.05 eV per atom and volumes by 1.5% on average. Its competing phases and elements may have used any of our builds. Put on one zero, their energies agreed within 0.13 meV per atom in nine of ten, but about one magnetic run in fifty ended in another state."}, "notes": ["A learned potential took the relaxation's first steps, and DFT finished it. No distortion of lower symmetry was looked for, except any that an order of spins or orbitals brings, so the crystal may be unstable against one.", "The hull is built from a list of measured and predicted phases of these elements, in the same method. Most of those were relaxed by a learned potential and then loosely by DFT, which in a few left the potential's cell as it was.", "In our tests the cohesive energies of 22 transition metals missed by 0.4 eV per atom on average, and a compound carries its elements' errors in proportion.", "The states at the Fermi level are averaged over about 0.1 eV.", "A label such as Sr1 counts that element's sites, in the structure's order.", "The formation energy is relative to fcc Sr (ferromagnetic in r²SCAN, unlike the real metal; the moments lower that metal by about 8 meV per Sr atom), hcp Mg and fcc Ag.", "Our list of phases has no other structure of this formula, so none was compared."], "structure": {"cell": {"a": 4.087, "c": 21.123}, "sites": [["Sr", "1a", 0, 0, 0], ["Sr", "2g", 0, 0, 0.2057], ["Sr", "2g", 0, 0, 0.4115], ["Mg", "2h", 0.5, 0.5, 0.1031], ["Mg", "2h", 0.5, 0.5, 0.3071], ["Ag", "1d", 0.5, 0.5, 0.5]], "relaxed_in": "r²SCAN", "before_relaxation": {"source": "a calculated one from the Alexandria database", "space_group": "P4/mmm", "cell": {"a": 4.067, "c": 21.254}, "sites": [["Sr", "1a", 0, 0, 0], ["Sr", "2g", 0, 0, 0.2045], ["Sr", "2g", 0, 0, 0.4101], ["Mg", "2h", 0.5, 0.5, 0.1024], ["Mg", "2h", 0.5, 0.5, 0.3064], ["Ag", "1d", 0.5, 0.5, 0.5]]}}, "values": {"formation_energy_eV_per_atom": -0.074, "energy_above_hull_meV_per_atom": 51, "cohesive_energy_eV_per_atom": 1.94, "band_gap_eV": 0.0, "states_at_fermi_level_per_eV_per_atom": 0.86, "unenhanced_sommerfeld_coefficient_mJ_per_K2_per_mol_of_atoms": 2.02, "density_g_per_cm3": 3.03, "volume_Å3_per_atom": 35.29, "magnetic_order": "none", "dimensions_of_bonding": 3, "is_polar": false, "nearest_neighbours_Å": {"Sr–Ag": 3.44, "Sr–Mg": 3.6}, "neighbours": {"Sr1": "8 Mg at 3.62 Å and 4 Sr at 4.09 Å", "Sr2": "8 Mg (4 at 3.60 and 4 at 3.61 Å) and 4 Sr at 4.09 Å", "Sr3": "4 Ag at 3.44 Å, 4 Mg at 3.63 Å and 5 Sr (1 at 3.74 and 4 at 4.09 Å)", "Mg1": "8 Sr (4 at 3.61 and 4 at 3.62 Å)", "Mg2": "8 Sr (4 at 3.60 and 4 at 3.63 Å)", "Ag": "8 Sr at 3.44 Å [cube]"}, "lowest_mixture_of_other_formulas": [{"formula": "SrMg2", "space_group": "P6_3/mmc", "share_of_atoms": 0.6, "formation_energy_eV_per_atom": -0.111, "structure_is_from": "the Materials Project"}, {"formula": "Sr5Ag2", "space_group": "C2/c", "share_of_atoms": 0.35, "formation_energy_eV_per_atom": -0.168, "structure_is_from": "Alexandria"}, {"formula": "Sr", "share_of_atoms": 0.05}], "energy_above_that_mixture_meV_per_atom": 51}, "notes_on_the_results": {"notes": ["No lower state came from starting with parallel or opposed spins."]}, "run_times": {"relaxation_and_ground_state": ["The learned potential PET-MAD, first guess at the structure, which DFT may not use (10 atoms): 12 s on 4 vCPUs (AMD EPYC).", "r²SCAN single point, 8 runs (10 atoms): from 10 s (98 k-points, light settings) to 35 s (98 k-points, spin-polarised, light settings) on 4 vCPUs (AMD EPYC), summing to 2.8 min.", "r²SCAN single point, 2 runs (20 atoms, spin-polarised, light settings): 12 s (50 k-points) and 15 s (49 k-points) on 16 vCPUs (AMD EPYC).", "r²SCAN relaxation, 2 runs (10 atoms): 12 s (128 k-points, 5 steps) and 14 s (288 k-points, 4 steps) on 16 vCPUs (AMD EPYC).", "r²SCAN single point with band energies (10 atoms, 128 k-points, bands at 77 k-points): 17 s on 16 vCPUs (AMD EPYC).", "Together these used 31 vCPU-minutes."]}}